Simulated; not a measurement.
{"fragment": "MoI", "formula": "MoI", "covered_by": "O*, 7 in the cell, or 6.2 a nm²", "face": "Mo(110)", "about": "Part of a network of reactions for the thermal atomic layer deposition of Mo on itself. The slab was cut from the crystal at rev-vdW-DF2's lattice (a = 3.149 Å), and is 6.7 Å thick, with its lowest 50% of atoms held. In rev-vdW-DF2's tests of this slab with Cl, CO and an adatom, a finer k-mesh than the energies' moved an energy of adsorption by up to 0.03 eV (1.5%), a wider cell (where the site was the same) by 0.02 eV (0.8%), and more held layers by 0.02 eV (0.9%), where the percentages are of those energies' mean size. ", "method": "Plane-wave PAW DFT in our DFT code. rev-vdW-DF2 made the structures and vibrations, from starts that learned potentials proposed, and r²SCAN+rVV10, optB88-vdW and RPBE are single points on those structures. optB88-vdW is close kin to rev-vdW-DF2, so their agreement shows little. RPBE has no dispersion, so it binds large fragments too weakly, to the slab and to each other. A star marks what is adsorbed. Energies are electronic, with no zero-point energy unless they say so. PET-MAD ran with D3 dispersion. The slab is Mo64, with its lowest 32 atoms held, in a cell of 1.12 nm² by 22.5 Å, with a dipole correction. Its k-mesh is 2×2 shifted for structures and 3×3 for energies, which are extrapolated from a Gaussian smearing of 0.2 eV. Each energy had a search for lower electronic states. rev-vdW-DF2's also tested for a magnet, and the other methods have spin only where it found one. In a bond or a structure the slab's atoms are marked (s) and the layer's (l), and z is from the slab's highest atom under the layer alone. Atoms count as bonded within 1.22 times the sum of their covalent radii plus 0.1 Å, and hollows of different stacking aren't told apart. Wavenumbers are with the slab held still, so by the reduced mass the stretch of a bond to one of its atoms is too low, by up to about half where that atom is much the lighter. The layer is held still too, so the stretch of a heavy atom's bond to one of its light atoms can be several times too low. The layer's copies are spectators, and whatever the equation names is added to them. Every structure has that same count, which stay whole on the slab but are arranged anew, and its energy is taken against the layer alone, as its own search arranged it, which needn't be the lowest way. What is added can squeeze the spectators into the rest of a small cell, which can cost more than on a wide face at this coverage. Only a metal atom that is added, bare or in a complex, may bond to spectators, and not if one of its ligands is their like. Any other bond to one counts as another species, and so as another step. Whether such a layer would form, or last at a process's temperature, isn't tested here.", "the_layer_alone_in_rev-vdW-DF2": {"copies_by_their_bonds": {"O to 3 Mo": 7}}, "known_errors": ["Against 9 binding energies of H, O and small molecules on Ru, Rh and Ir, derived from measurements, the mean absolute error was 0.33 eV (29% of the mean size) in rev-vdW-DF2, 0.49 (43%) in r²SCAN+rVV10, 0.33 (29%) in optB88-vdW and 0.29 (25%) in RPBE. In rev-vdW-DF2, all of them were too strong. RPBE's error is mostly that of NH₃ and two alkanes, which it binds too weakly or not at all. In rev-vdW-DF2, 7 differences between them of over 0.2 eV (0.61 on average) were 25% off, and 100% had the right sign. So rev-vdW-DF2 missed our pass mark (0.2 eV and 25%, with differences under 50% off and 85% right in sign). Trends between faces are barely tested. No measured case had a halogen, a precursor or a large ligand, or was on Mo or a compound.", "In all 26 whole reactions that were checked against tabulated enthalpies (of metal halides, carbonyls and RuO₄), all four methods put the way from the gaseous precursor to the film too far uphill, by a mean 1.6 to 1.9 eV a molecule (47% to 57% of the mean size). Their spread doesn't show this error, and how it's shared among the steps is unknown.", "That check is of clean faces. Among spectators only two values were checked, water's binding among O on Ru and CO's barrier to burning among O on Rh (with 0.44 of a layer, against the measured 0.5), and the mean absolute error was 0.18 eV (20% of the mean size) in rev-vdW-DF2, 0.33 (37%) in r²SCAN+rVV10, 0.18 (21%) in optB88-vdW and 0.27 (30%) in RPBE. These are too few for a pass.", "A lower arrangement may exist. A fragment that is no step's reactant has seldom had such a start.", "Of 161 random states and tops on covered faces, a search twice as long from another seed found one lower by over 0.1 eV for 29 (18%), by 1.12 eV at most, and only a higher one for 25. It found one for 1 of the 2 that had none.", "In 14 random cases with no spin in the narrower cells, VASP's r²SCAN+rVV10 gave the saddles' heights over their two ends within 0.008 eV of this program's on average (1.0% of their mean size), and 0.04 eV at worst."], "search": "The learned potential PET-MAD relaxed 56 starts, and then 48 changes to the lowest. Some were set aside, as it broke up (2 starts). Another learned potential relaxed the lowest again. DFT relaxed 5 of the proposed structures.", "reaction": "Mo(solid) + HI(g) → MoI* + 0.5 H2(g)", "its_energy_eV": {"covered": {"rev-vdW-DF2": -0.23, "r²SCAN+rVV10": -0.31, "optB88-vdW": -0.26, "RPBE": 0.4, "range": "0.71 eV, 237% of their mean size (0.08 eV without RPBE)", "signs": "differ, but only by RPBE's"}, "clean": {"rev-vdW-DF2": -1.43, "r²SCAN+rVV10": -1.56, "optB88-vdW": -1.51, "RPBE": -0.97}}, "rise_from_the_clean_face_eV": {"rev-vdW-DF2": 1.19, "r²SCAN+rVV10": 1.25, "optB88-vdW": 1.24, "RPBE": 1.37, "range": "0.18 eV, 14% of their mean size (0.06 eV without RPBE)", "signs": "agree"}, "in_rev-vdW-DF2": {"bonded": "Mo to 4 Mo; I to 3 Mo", "bonded_on_the_clean_face": "Mo to 4 Mo; I to 3 Mo", "bonds_to_the_slab_Å": {"Mo1–Mo(s)": [2.37, 2.4, 2.58, 2.99], "I2–Mo(s)": [2.96, 2.99, 3.0]}, "own_bonds_Å": {"Mo1–I2": 2.93}, "bader_charge_e": -0.17, "bader_charges_e": {"Mo1": 0.16, "I2": -0.33}, "work_function_eV": {"the_layer_alone": 5.21, "with_it": 4.72}, "wavenumbers_cm-1": "53 64 88 121 145 228", "to_the_nearest_spectators_Å": ["I2–O(l) 3.20", "Mo1–O(l) 3.27", "Mo1–O(l) 3.39"], "structure_Å": "Mo1 0.00 0.00 1.76; I2 -2.83 0.18 2.50; Mo(s) -0.66 -1.41 -0.04; Mo(s) -1.49 1.15 -0.01; Mo(s) 2.08 -1.32 0.05; Mo(s) 1.19 1.20 0.05; Mo(s) -3.43 -1.33 -0.01; Mo(s) -4.18 1.18 0.05; O(l) -3.83 2.91 1.15; O(l) -0.93 -3.07 1.14; O(l) 1.57 2.94 1.10"}, "doubts": ["Some of these results are doubtful; see the notes after them."], "notes_on_the_results": {"doubts": ["In rev-vdW-DF2 1 of 3 starts of MoI* on the clean face didn't stay as they were. The lowest of those became Mo* + I*, 0.14 eV below the given state, which may be short-lived."]}, "run_times": ["a search for a fragment's layers with the learned potential PET-MAD (89 atoms): 1,288 s on 16 vCPUs (AMD EPYC).", "anneals by molecular dynamics, and relaxations with a learned potential, and not DFT (71 atoms): 128 s on one shared H100.", "relaxations with a learned potential, and not DFT, 2 runs (71 to 73 atoms): 1 s each on one shared H100.", "rev-vdW-DF2 relaxation of a slab in our DFT code, 9 runs (71 to 73 atoms): 40 to 129 s each on 16 vCPUs (AMD EPYC).", "rev-vdW-DF2 single point on a slab in our DFT code, with a search for lower electronic states, 3 runs (71 to 73 atoms): 17 to 238 s each on 16 vCPUs (AMD EPYC).", "a search for a fragment's poses with the learned potential PET-MAD (66 atoms): 122 s on 16 vCPUs (AMD EPYC).", "a search for a fragment's poses among spectators with the learned potential PET-MAD (73 atoms): 145 s on 16 vCPUs (AMD EPYC).", "r²SCAN+rVV10 single point on a slab in our DFT code, with a search for lower electronic states, 2 runs (71 to 73 atoms): 104 to 180 s each on 16 vCPUs (AMD EPYC, Intel Xeon).", "optB88-vdW single point on a slab in our DFT code, with a search for lower electronic states, 2 runs (71 to 73 atoms): 49 to 59 s each on 16 vCPUs (AMD EPYC, Intel Xeon).", "RPBE single point on a slab in our DFT code, with a search for lower electronic states, 2 runs (71 to 73 atoms): 34 to 36 s each on 16 vCPUs (AMD EPYC).", "rev-vdW-DF2 force constants of an adsorbate by finite differences in our DFT code (73 atoms): 332 s on 16 vCPUs (Intel Xeon)."]}